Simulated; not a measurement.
{"formula": "Ba3(AsO4)2", "space_group": "R-3m", "property": "surface energy and band edges", "of": {"face": "(0 1 -1 2)", "termination": "O, with Ba at 0.17 Å beneath it as cut"}, "method": {"name": "r²SCAN on a slab, with HSE06 for the band edges that are marked so", "program": "dft", "known_error": "In our tests on ten faces, ionisation energies were on average 0.4 eV off in HSE06 and 0.8 in r²SCAN, and up to 1.1 and 1.7 too low (MgO), and seven faces' affinities 0.3 and 0.4 eV off on average, and up to 0.9 and 1.2; the surface energy is untested."}, "notes": ["The band edges are the crystal's own, and leave out the face's states in the gap.", "The cut breaks 26.5 Ba–O (2.59 to 3.34 Å) bonds per nm², for the two new faces together.", "The slab is bare and stoichiometric. A learned potential (PET-OMat) chose its cut and starting positions, from which r²SCAN relaxed it, with its middle held. A reconstruction may have been missed.", "The remaining notes are on the crystal's structure and ground state.", "The gap in r²SCAN is typically 20 to 30% too narrow, by our tests."], "caution": "Some of these results are doubtful; see the notes after them.", "values": {"surface_energy_J_per_m2": 0.76, "ionisation_energy_eV": 6.15, "electron_affinity_eV": 0.98, "ionisation_energy_hse06_eV": 6.96, "electron_affinity_hse06_eV": 0.68, "gap_at_face_eV": 4.33, "filled_surface_states_above_valence_top_eV": 0.67, "empty_surface_states_below_conduction_bottom_eV": 0.17, "tensile_surface_stress_averaged_over_directions_N_per_m": 1.1, "outer_atoms_move_out_from_slab_middle_A": {"O": 0.14}}, "structure": {"cell": {"a": 5.783, "c": 21.291}, "sites": [["Ba", "3a", 0, 0, 0], ["Ba", "6c", 0, 0, 0.2061], ["As", "6c", 0, 0, 0.4071], ["O", "6c", 0, 0, 0.3279], ["O", "18h", 0.1595, 0.8405, 0.5659]], "relaxed_in": "r²SCAN", "starting_structure": "a measured one from the Crystallography Open Database", "slab": {"atoms": 130, "thickness_A": 22.7, "surface_cell": {"a": 5.78, "b": 15.69, "gamma": 90.0}}}, "ground_state": {"method": "r²SCAN", "program": "dft", "energy_above_hull_meV_per_atom": 0, "magnetic_order": "none"}, "notes_on_the_results": {"notes": ["Relaxing doubles the face's cell.", "The lowest of the face's empty states lies only 1.13 eV under the vacuum level, and so may reach well outside the face."]}, "run_times": {"this_property": ["The learned potential PET-OMat, first guess at the structure, which DFT may not use (13 atoms): 12 s on 4 vCPUs (AMD EPYC).", "The learned potential PET-OMat, screening and relaxations of candidate slabs, 3 runs (at most 128 atoms): from 2.0 min (1 face) to 7.7 min (14 faces) on 16 vCPUs, summing to 13 min.", "r²SCAN relaxation in a fixed cell (26 atoms, 9 k-points, cell with vacuum, 5 steps): 19 s on 4 vCPUs (Intel Xeon 6975P-C).", "r²SCAN relaxation in a fixed cell, 5 runs (cell with vacuum): from 15 s (39 atoms, 9 k-points, 3 steps) to 3.2 min (130 atoms, 6 k-points, 6 steps) on 16 vCPUs (AMD EPYC), summing to 8.3 min.", "r²SCAN single point, 6 runs: from 4 s (13 atoms, 4×4×4 k-mesh) to 35 s (26 atoms, 48 k-points) on 4 vCPUs, summing to 2.0 min.", "r²SCAN single point, 6 runs (cell with vacuum): from 25 s (78 atoms, 6 k-points) to 2.6 min (130 atoms, 8 k-points) on 16 vCPUs (AMD EPYC), summing to 6.5 min.", "r²SCAN single point with band energies, 3 runs (cell with vacuum): from 14 s (39 atoms, 16 k-points, bands at 12 k-points) to 7.8 min (130 atoms, 8 k-points, bands at 22 k-points) on 16 vCPUs (AMD EPYC), summing to 11 min.", "r²SCAN single point with band energies, 2 runs (13 atoms, bands at 1 k-point): 8 s (25 k-points) and 9 s (36 k-points) on 4 vCPUs (AMD EPYC).", "HSE06 single point with band energies (13 atoms, 25 k-points, bands at 1 k-point): 11 s on 16 vCPUs (AMD EPYC).", "HSE06 single point, 2 runs (cell with vacuum): 99 s (26 atoms, 9 k-points) and 30 min (78 atoms, 3 k-points) on 16 vCPUs (AMD EPYC).", "HSE06 single point (78 atoms, 4 k-points, cell with vacuum): 2.3 h on 32 vCPUs (AMD EPYC).", "Together these used 93 vCPU-hours.", "These runs were for 3 cuts of its faces together."]}}